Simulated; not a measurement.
{"formula": "NaLi2YCl6", "space_group": "R3", "property": "band gap", "method": {"name": "HSE06, without phonons or spin–orbit coupling, but for the values that name the coupling", "program": "dft"}, "notes": ["Coordinates of k are in the reciprocal axes of the conventional cell."], "values": {"band_gap_eV": 6.62, "gap_type": "indirect", "valence_top_at": "Γ", "conduction_bottom_at": "zone-boundary point k = (0, 0.5, 1)", "least_direct_gap_eV": 6.69, "least_direct_gap_at": "zone-boundary point k = (0, 0.5, 1)", "band_gap_with_spin_orbit_eV": 6.58}, "structure": {"cell": {"a": 6.622, "c": 18.201}, "sites": [["Na", "3a", 0, 0, 0], ["Li", "3a", 0, 0, 0.2008], ["Li", "3a", 0, 0, 0.7041], ["Y", "3a", 0, 0, 0.5075], ["Cl", "9b", 0.0191, 0.3422, 0.7707], ["Cl", "9b", 0.0442, 0.6987, 0.2682]], "relaxed_in": "r²SCAN", "starting_structure": "a calculated one from the Alexandria database"}, "ground_state": {"method": "r²SCAN", "program": "dft", "energy_above_hull_meV_per_atom": 5, "band_gap_eV": 5.71, "magnetic_order": "none"}, "notes_on_the_results": {"notes": ["The gap with spin–orbit coupling is HSE06's, less the 0.04 eV that the coupling takes from the gap in r²SCAN on this structure."], "on_the_method": {"known_error": "In our tests on 19 halides to which it gave over 6 eV, HSE06 was 2 eV narrower than the measured gap on average."}}, "run_times": {"this_property": ["HSE06 single point with band energies (10 atoms, 25 k-points, bands at 4 k-points): 21 s on 16 vCPUs (Intel Xeon).", "r²SCAN+SOC single point with band energies (10 atoms, 50 k-points, with a search for the band edges over many further k-points): 30 s on 16 vCPUs (Intel Xeon).", "Together these used 14 vCPU-minutes.", "Of these, the runs added for a study of the band edges with spin–orbit coupling (methods run: r²SCAN+SOC) used 8.0 vCPU-minutes.", "A calculation may also rest on runs that weren't added for it."]}}